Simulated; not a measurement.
{"formula": "CrTi3Se6", "space_group": "R-3", "property": "Bader charges", "method": {"name": "r²SCAN, with Bader's analysis of the density", "program": "our DFT code", "known_error": "In our tests on over 100 crystals, our DFT code's and VASP's mean charges of an element differed by 0.01 e in the median, and by about 0.3 e at most, in perchlorates, where our DFT code's match a calculation with all the electrons."}, "notes": ["A Bader charge is not an oxidation state: in a salt it's usually smaller, and in an alloy it also counts how the atoms share the space.", "Our own script averages the atoms' charges, and gives any maximum of the density on a bond between two like atoms of a non-metal or metalloid to those atoms.", "Electrons between the atoms, as in an electride, count as an atom's unless the density has a maximum there.", "The remaining notes are on the crystal's structure and ground state.", "Without a U, r²SCAN can turn an insulating sulfide or selenide with moments into a metal, as r²SCAN did GaV₄S₈ in our tests, though most such metals had no gap in HSE06 either.", "r²SCAN can give a metal moments that are too large, or that the real one lacks, and can choose the wrong order."], "structure": {"cell": {"a": 6.21, "c": 18.468}, "sites": [["Cr", "3a", 0, 0, 0], ["Ti", "3b", 0, 0, 0.5], ["Ti", "6c", 0, 0, 0.1697], ["Se", "18f", 0.0024, 0.3344, 0.0836]], "relaxed_in": "r²SCAN", "starting_structure": "a calculated one from the Open Quantum Materials Database"}, "values": {"mean_charges_e": {"Cr": 1.14, "Ti": 1.64, "Se": -1.01}, "mean_basin_volumes_Å3": {"Cr": 11.4, "Ti": 9.9, "Se": 27.4}}, "ground_state": {"method": "r²SCAN", "program": "our DFT code", "energy_above_hull_meV_per_atom": 0, "magnetic_order": "antiferromagnetic"}, "run_times": {"this_property": ["Our DFT code, r²SCAN single point with Bader charges (20 atoms, 256 k-points, spin-polarised): 53 s on 16 vCPUs (AMD EPYC)."]}}